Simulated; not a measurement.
{"formula": "LiCuSnO4", "space_group": "C2/m", "property": "magnetic ground state among collinear orders", "method": {"name": "r²SCAN", "program": "dft", "known_error": "On insulators without a U in our tests, it told rightly whether a magnet has a net moment or is an antiferromagnet in 124 of 135, missed measured ordered moments by 0.4 μB on average, and gave an order to 9 of 22 that really have none. Its competing phases and elements may have used any of our builds. Put on one zero, their energies agreed within 0.13 meV per atom in nine of ten, but about one magnetic run in fifty ended in another state."}, "notes": ["The moments are spins alone, and a site's is that within a sphere whose radius is about 0.4 of its atom's shortest bond.", "A label such as Cu1 counts that element's sites, in the structure's order.", "The values with spin–orbit coupling rest on a further run, with no atom moved and the spins started along c. All the others leave it out."], "caution": "Some of these results are doubtful; see the notes after them.", "values": {"magnetic_order": "antiferromagnetic", "kind_of_order_is_decided_in_this_method": true, "net_moment_μB_per_formula_unit": 0.0, "site_moments_μB": {"Cu1": [0.99, -0.99], "O1": [0.14, -0.14], "O3": [0.16, -0.16]}, "with_spin_orbit": {"sizes_of_spin_moments_μB": {"Cu": {"from": 0.0, "to": 0.98}, "O": {"from": 0.0, "to": 0.16}}}, "without_it_on_the_same_k_points": {"sizes_of_spin_moments_μB": {"Cu": {"from": 0.0, "to": 0.99}, "O": {"from": 0.0, "to": 0.16}}}, "list_of_orders": [{"order": "the ground state's order (spins opposed in all of the Cu1–Cu1 pairs at 5.78 Å and all at 6.08 Å)", "energy_meV_per_magnetic_atom": -37}, {"order": "spins opposed in all of the Cu1–Cu1 pairs at 5.78 Å and half at 6.08 Å", "energy_meV_per_magnetic_atom": -30}, {"order": "spins opposed in all of the Cu1–Cu1 pairs at 5.78 Å and none at 6.08 Å", "energy_meV_per_magnetic_atom": -22}, {"order": "spins opposed in none of the Cu1–Cu1 pairs at 5.78 Å and all at 6.08 Å", "energy_meV_per_magnetic_atom": -19.5}, {"order": "parallel spins", "energy_meV_per_magnetic_atom": 0}]}, "structure": {"cell": {"a": 10.493, "b": 6.161, "c": 5.781, "beta": 122.22}, "sites": [["Li", "4i", 0.3816, 0, 0.6246], ["Cu", "2a", 0, 0, 0], ["Cu", "2c", 0, 0, 0.5], ["Sn", "4e", 0.25, 0.25, 0], ["O", "4i", 0.2283, 0, 0.2216], ["O", "4i", 0.2808, 0, 0.8087], ["O", "8j", 0.0153, 0.208, 0.7458]], "relaxed_in": "r²SCAN", "starting_structure": "a calculated one, made by putting other elements into a structure from the Materials Project or the Crystallography Open Database and relaxing it with the learned potential PET-OMat"}, "ground_state": {"method": "r²SCAN", "program": "dft", "energy_above_hull_meV_per_atom": 61}, "notes_on_the_results": {"notes": ["By their coarse meshes of k-points, the list's energies can be several meV off.", "Spins are opposed in all of the Cu1–Cu1 pairs at 5.78 Å and in all at 6.08 Å.", "This is the lowest state found from seven collinear starts. The list's distances and energies, per magnetic atom, are from rougher runs with fewer k-points, on the structure relaxed from parallel spins. With the full k-points, and relaxed only where that promised a gain, this state lies 37 meV per magnetic atom below parallel spins. Relaxing this order promised next to no gain, so its structure is the one to which the parallel start relaxed. The list leaves out further states, from −10.9 up. The atoms that count as magnetic here are half of the Cu.", "Without a U, the gap in r²SCAN of a compound with moments on an open d shell can be several times too narrow."]}}